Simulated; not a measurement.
{"formula": "ScHfCS", "space_group": "P-3m1", "property": "plasma frequency and Fermi velocity", "method": {"name": "r²SCAN", "program": "The DFT code and BoltzTraP2 26.3.1", "known_error": "In our tests on 28 metals, its plasma frequencies missed the measured ones by 13% in the median and were mostly too high, most of all in the magnets Fe and FeSn, at 1.7 and 2.6 times the measured."}, "notes": ["BoltzTraP2 interpolated the bands from 558 irreducible k-points. The sums over the Fermi surface are at 300 K, without spin–orbit coupling. The plasma frequency is Drude's, unscreened. All electrons are taken to have one mean free path λ, which isn't calculated. Correlations that make electrons heavier are left out."], "structure": {"cell": {"a": 3.412, "c": 11.99}, "sites": [["Sc", "2d", "1/3", "2/3", 0.1007], ["Hf", "2d", "1/3", "2/3", 0.4002], ["C", "1a", 0, 0, 0], ["C", "1b", 0, 0, 0.5], ["S", "2d", "1/3", "2/3", 0.7467]], "relaxed_in": "r²SCAN", "starting_structure": "a calculated one from the Open Quantum Materials Database"}, "values": {"plasma_frequency_eV": 3.07, "rms_fermi_velocity_1e5_m_per_s": 5.0, "resistivity_times_mean_free_path_1e-16_ohm_m2": 27.7, "lowest_plasma_frequency_eV": 0.74, "highest_plasma_frequency_eV": 3.73, "resistivity_times_mean_free_path_along_best_axis_1e-16_ohm_m2": 18.9, "resistivity_times_mean_free_path_along_worst_axis_1e-16_ohm_m2": 362}, "ground_state": {"method": "r²SCAN", "program": "dft", "energy_above_hull_meV_per_atom": 82, "magnetic_order": "none"}, "notes_on_the_results": {"notes": ["The plasma frequency is 3.73 eV in the ab plane and 0.74 along c, with a root mean square of 3.07. On their own k-mesh, these sums have 0.22 states per eV and atom at the Fermi level.", "The resistivity times λ is 18.9 × 10⁻¹⁶ Ω m² in the ab plane and 362 along c, with a harmonic mean of 27.7."]}, "run_times": {"this_property": ["r²SCAN single point with band energies (8 atoms, 450 k-points, bands at 88 k-points): 30 s on 4 vCPUs (AMD EPYC).", "r²SCAN single point with band energies, 4 runs (8 atoms, 450 k-points): from 9 s (bands at 220 k-points) to 14 s (bands at 320 k-points) on 16 vCPUs, summing to 42 s.", "BoltzTraP2, band interpolation and Boltzmann transport, 3 runs (8 atoms, 3 bands): from 5 s (88 irreducible k-points) to 6 s (558 irreducible k-points) on 4 vCPUs (AMD EPYC), summing to 16 s.", "Together these used 14 vCPU-minutes."]}}